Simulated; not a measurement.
{"formula": "C2H8Br3CuNO", "space_group": "P-1", "property": "Bader charges", "method": {"name": "r²SCAN+rVV10, with Bader's analysis of the density", "program": "our DFT code", "known_error": "In our tests on over 100 crystals, our DFT code's and VASP's mean charges of an element differed by 0.01 e in the median, and by about 0.3 e at most, in perchlorates, where our DFT code's match a calculation with all the electrons."}, "notes": ["Sites are numbered by element in the order of the structure's list, and are given only where an element's atoms differ by 0.05 e or more.", "A Bader charge is not an oxidation state: in a salt it's usually smaller, and in an alloy it also counts how the atoms share the space.", "Our own script averages the atoms' charges, and gives any maximum of the density on a bond between two like atoms of a non-metal or metalloid to those atoms.", "The remaining notes are on the crystal's structure and ground state.", "r²SCAN binds monovalent Cu in halides too weakly against divalent Cu and the metal, by 0.3 to 0.5 eV for each Cu atom in our tests against measurement. So it makes the real CuCl, CuBr and CuI unstable, and halides with less Cu too stable.", "Without a U, the gap in r²SCAN+rVV10 of a compound with moments on an open d shell can be several times too narrow.", "r²SCAN+rVV10 can choose the wrong magnetic order, or give one to a crystal that really has none."], "structure": {"cell": {"a": 6.387, "b": 8.044, "c": 8.728, "alpha": 67.7, "beta": 79.31, "gamma": 78.27}, "sites": [["N", "2i", 0.2257, 0.2517, 0.4934], ["H", "2i", 0.0557, 0.3572, 0.2072], ["H", "2i", 0.1072, 0.3211, 0.5538], ["H", "2i", 0.1337, 0.3703, 0.7833], ["H", "2i", 0.1648, 0.1483, 0.4828], ["H", "2i", 0.2086, 0.5367, 0.0912], ["H", "2i", 0.3487, 0.1929, 0.5674], ["H", "2i", 0.3808, 0.4761, 0.3472], ["H", "2i", 0.4383, 0.2926, 0.2724], ["Cu", "2i", 0.239, 0.9283, 0.1096], ["C", "2i", 0.1361, 0.4609, 0.216], ["C", "2i", 0.3117, 0.3739, 0.3271], ["O", "2i", 0.0144, 0.4202, 0.7158], ["Br", "2i", 0.1282, 0.9114, 0.8604], ["Br", "2i", 0.2789, 0.874, 0.3949], ["Br", "2i", 0.4185, 0.2493, 0.9419]], "relaxed_in": "r²SCAN+rVV10", "starting_structure": "a calculated one from the Materials Project"}, "values": {"mean_charges_e": {"N": -1.14, "H": 0.29, "Cu": 0.84, "C": 0.39, "O": -1.18, "Br": -0.53}, "charges_of_unlike_sites_e": {"H1": 0.04, "H2": 0.51, "H3": 0.59, "H4": 0.47, "H5": 0.06, "H6": 0.47, "H7": 0.08, "H8": 0.08, "C1": 0.49, "C2": 0.29, "Br1": -0.46, "Br2": -0.59, "Br3": -0.55}, "mean_basin_volumes_Å3": {"N": 12.2, "H": 4.6, "Cu": 12.5, "C": 7.7, "O": 16.1, "Br": 35.2}}, "ground_state": {"method": "r²SCAN+rVV10", "program": "our DFT code", "energy_above_hull_meV_per_atom": 91, "magnetic_order": "antiferromagnetic"}, "run_times": {"this_property": ["Our DFT code, r²SCAN+rVV10 single point with Bader charges (64 atoms, 48 k-points, spin-polarised): 1.8 min on 16 vCPUs (AMD EPYC)."]}}